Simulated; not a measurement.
{"formula": "La3Pd2Sb4", "space_group": "C2/m", "property": "Bader charges", "method": {"name": "r²SCAN+rVV10, with Bader's analysis of the density", "program": "our DFT code", "known_error": "In our tests on over 100 crystals, our DFT code's and VASP's mean charges of an element differed by 0.01 e in the median, and by about 0.3 e at most, in perchlorates, where our DFT code's match a calculation with all the electrons."}, "notes": ["Sites are numbered by element in the order of the structure's list, and are given only where an element's atoms differ by 0.05 e or more.", "A Bader charge is not an oxidation state: in a salt it's usually smaller, and in an alloy it also counts how the atoms share the space.", "Our own script averages the atoms' charges, and gives any maximum of the density on a bond between two like atoms of a non-metal or metalloid to those atoms.", "Electrons between the atoms, as in an electride, count as an atom's unless the density has a maximum there.", "The values leave out spin–orbit coupling."], "values": {"mean_charges_e": {"La": 1.49, "Pd": -0.63, "Sb": -0.81}, "charges_of_unlike_sites_e": {"Sb1": -0.5, "Sb2": -1.11}, "mean_basin_volumes_Å3": {"La": 23.8, "Pd": 20.7, "Sb": 32.0}}, "structure": {"cell": {"a": 11.702, "b": 4.697, "c": 9.246, "beta": 108.64}, "sites": [["La", "2a", 0, 0, 0], ["La", "4i", 0.3665, 0, 0.2923], ["Pd", "4i", 0.3118, 0, 0.5971], ["Sb", "4i", 0.0797, 0, 0.3992], ["Sb", "4i", 0.3036, 0, 0.8925]], "relaxed_in": "r²SCAN+rVV10", "starting_structure": "a calculated one from the Alexandria database"}, "ground_state": {"method": "r²SCAN+rVV10", "program": "our DFT code", "energy_above_hull_meV_per_atom": 99, "magnetic_order": "none"}, "run_times": {"this_property": ["Our DFT code, r²SCAN+rVV10 single point with Bader charges (9 atoms, 450 k-points): 22 s on 16 vCPUs (AMD EPYC)."]}}